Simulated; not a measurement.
{"reaction": "Zr(GeH3)(NMe2)3 → Zr(NMe2)3 + GeH3", "what": "Loss of GeH3 from tris(dimethylamido)(germyl)zirconium as a radical, in the gas", "ligands": {"GeH3": "germyl", "NMe2": "dimethylamido"}, "about": "Each species is calculated as one uncharged molecule in vacuum, in its lowest form found, whatever its form in a real solid, liquid or vapour. Molecules are chosen to fill series, and some have never been made.", "series": ["Loss of GeH3 from M(GeH3)(NMe2)3 as a radical, in the gas", "Loss of X from Zr(NMe2)3X as a radical, in the gas"], "method": {"program": "The DFT code, in Gaussian basis sets, with all electrons and scalar relativity (X2C).", "structures": "Shapes, conformers and spins were searched with the learned potential OrbMol-v2. The lowest few of each spin were then relaxed in PBE0-D3(BJ), which also gave the harmonic vibrations. That used x2c-TZVPPall on C and H, and the energies' basis on other atoms.", "energies": "Single points on those structures, each with a search for lower electronic states, in x2c-TZVPPall (quadruple zeta from K on) with added diffuse functions, and with no counterpoise correction. Open shells are unrestricted, and so is a singlet where that lowers it. Each species has the spin that is lowest in ωB97M-V, which is the main method. ωB97M(2) is a double hybrid. Its second-order term can fail badly for a partly filled d shell, above all in the first row.", "CCSD(T)": "On restricted Hartree–Fock orbitals, in x2c-TZVPPall, plus MP2's change on going to x2c-QZVPPall with added diffuse functions. Hf to Hg instead have cc-pwCVTZ-PP and cc-pwCVQZ-PP, with core potentials. The valence is correlated, with any shells just under it, and the rest is frozen. It isn't extrapolated to a complete basis.", "thermal_terms": "An ideal gas at 1 bar, of rigid rotors with PBE0-D3(BJ)'s unscaled harmonic vibrations. The entropy of modes under about 100 cm⁻¹ is damped by Grimme's formula. Only one conformer counts, so entropies and free energies of floppy molecules are rough. All the methods share these terms, and the spin–orbit shift.", "charges_and_bond_orders": "Intrinsic charges and spin populations come from the DFT code's own form of intrinsic atomic orbitals, and bond orders are Wiberg–Mayer indices in similar orbitals.", "spin_orbit_coupling": "Its shift is that of self-consistent two-component PBE0, in a triple-zeta basis with spin–orbit core potentials on heavy atoms. A light degenerate radical has its first-order lowering instead, and a free F, Cl or Br atom has its hydride's shift plus that lowering (an atom's from the DFT code's built-in PBE atom)."}, "check_against_measurements": "This reaction counts as unchecked, as the check had too few cases like it. On 30 measured transition metals' bond enthalpies (nearly all to F, Cl or methyl, and none of them to Zr or Hf), ωB97M-V is off by a mean of 18 kJ/mol (4.8%), and passes the marks that were set beforehand.", "check_of_the_search": "Of 139 random reactions that were searched again, with 2.5 times the effort and other random starts, 0 of 263 species and 2 of 32 saddles came out over 4 kJ/mol lower. The largest fall in a barrier was 41 kJ/mol (13%). The reaction enthalpies moved by a mean of 0.1 kJ/mol (0.04%). That leaves out 1 whose repeat hadn't ended.", "products_less_reactants": {"enthalpy_at_298_K_kJ_per_mol": {"ωB97M-V": 281.2, "PBE0-D3(BJ)": 276.3, "r²SCAN-D4": 269.1, "ωB97M(2)": 286.4, "CCSD(T)": 288.7}, "agreement": "The 5 values agree on its sign. They span 20 kJ/mol, or 7% of ωB97M-V's.", "its_parts_kJ_per_mol": {"ωB97M-V electronic energy": 288.0, "spin–orbit shift": -0.1, "PBE0-D3(BJ) zero-point energy": -7.8, "heating to 298 K": 1.1}, "PBE0-D3(BJ)_entropy_at_298_K_J_per_mol_K": 164, "ωB97M-V_Gibbs_energy_at_1_bar_kJ_per_mol": {"298 K": 232, "500 K": 198, "700 K": 164}, "D3(BJ)_dispersion's_part_of_PBE0's_value_kJ_per_mol": 16.1}, "the_broken_bond_in_PBE0-D3(BJ)": {"ligand": "GeH3", "distances_Å": {"Zr–Ge": 2.786}, "bond_order": 0.75, "relaxed_force_constant_N_per_m": 96, "ligand's_intrinsic_charge_e": -0.45, "ligand's_Bader_charge_e": -0.57, "electronic_energy_to_part_the_unrelaxed_fragments_kJ_per_mol": 304, "their_relaxation_afterwards_kJ_per_mol": {"the rest": -8, "the ligand": -12}}, "ceilings_on_the_rate": {"method": "A rough ceiling, as no path was searched: the equilibrium constant, times the rate at which the two products would rejoin if every collision of hard spheres 5 Å across did so, and at most kT/h. A barrier to rejoining, a change of spin or the need to line up makes the real rate lower, perhaps by powers of ten. It's the forward rate alone, in the high-pressure limit, so a small molecule at a reactor's pressure can be far slower, and a surface far faster. The rates aren't checked against measurements, and an error of 10 kJ/mol changes one 8-fold at 300 °C. The methods share their entropies, whose error can be tenfold too, and isn't in the spread.", "200 °C": {"log10_of_the_rate_per_s": {"ωB97M-V": -12.6, "PBE0-D3(BJ)": -12.1, "r²SCAN-D4": -11.3, "ωB97M(2)": -13.2, "CCSD(T)": -13.4}, "spread_across_methods_in_powers_of_ten": 2.2, "in_ωB97M-V": {"set_by": "the products' parting", "ΔH_kJ_per_mol": 279, "log10_of_the_prefactor_of_exp(−ΔH/RT)_per_s": 18.2}}, "300 °C": {"log10_of_the_rate_per_s": {"ωB97M-V": -7.2, "PBE0-D3(BJ)": -6.8, "r²SCAN-D4": -6.1, "ωB97M(2)": -7.7, "CCSD(T)": -7.9}, "spread_across_methods_in_powers_of_ten": 1.8, "in_ωB97M-V": {"set_by": "the products' parting", "ΔH_kJ_per_mol": 278, "log10_of_the_prefactor_of_exp(−ΔH/RT)_per_s": 18.1}}, "400 °C": {"log10_of_the_rate_per_s": {"ωB97M-V": -3.4, "PBE0-D3(BJ)": -3.0, "r²SCAN-D4": -2.5, "ωB97M(2)": -3.8, "CCSD(T)": -4.0}, "spread_across_methods_in_powers_of_ten": 1.5, "in_ωB97M-V": {"set_by": "the products' parting", "ΔH_kJ_per_mol": 276, "log10_of_the_prefactor_of_exp(−ΔH/RT)_per_s": 18.0}}}, "species": [{"species": "Zr(GeH3)(NMe2)3", "name": "tris(dimethylamido)(germyl)zirconium", "formula": "C6H21GeN3Zr", "spin": "singlet", "starts_relaxed": {"by the learned potential": 32, "by DFT, until clearly higher": 1}, "in_PBE0-D3(BJ)": {"bonds_to_the_centre": [{"ligand": "GeH3", "count": 1, "distances_Å": {"Zr–Ge": 2.786}, "bond_order": 0.75, "relaxed_force_constant_N_per_m": 96, "ligand's_intrinsic_charge_e": -0.45}, {"ligand": "NMe2", "count": 3, "distances_Å": {"Zr–N": 2.021}, "bond_order": 1.05, "relaxed_force_constant_N_per_m": 304, "ligand's_intrinsic_charge_e": -0.26}], "angles_degrees": {"Ge–Zr–N": [104], "N–Zr–N": [114]}, "centre's_charge_e": {"intrinsic": 1.23, "Bader": 2.21}, "dipole_moment_D": 4.47, "highest_filled_level_eV": -6.18, "orbital_gap_eV": 5.71, "zero_point_energy_kJ_per_mol": 699.8, "entropy_at_298_K_J_per_mol_K": 591, "strongest_harmonic_infrared_bands_[cm⁻¹,km/mol]": [[796, 268], [974, 330], [2041, 562], [2982, 374], [3023, 180]], "atoms_Å": "Zr 0.000 0.000 0.000; Ge -1.309 -2.347 -0.737; H -0.815 -3.630 -0.027; H -1.209 -2.719 -2.236; H -2.833 -2.371 -0.471; C 3.100 -0.178 -0.799; N 1.958 -0.498 0.013; C 2.260 -1.446 1.062; H 3.908 0.266 -0.201; H 3.510 -1.070 -1.291; H 2.831 0.541 -1.575; H 2.995 -1.052 1.777; H 2.650 -2.389 0.658; H 1.356 -1.704 1.631; C 0.060 0.958 -2.721; N -0.501 1.326 -1.440; C -1.319 2.506 -1.503; H -0.721 0.775 -3.470; H 0.735 1.731 -3.114; H 0.638 0.027 -2.644; H -0.744 3.375 -1.854; H -2.165 2.376 -2.191; H -1.719 2.751 -0.518; C -0.239 0.441 3.167; N -0.750 0.444 1.823; C -2.151 0.793 1.752; H -0.774 -0.277 3.803; H -0.338 1.429 3.636; H 0.820 0.176 3.176; H -2.772 0.104 2.337; H -2.340 1.814 2.113; H -2.517 0.738 0.718"}}, {"species": "Zr(NMe2)3", "name": "tris(dimethylamido)zirconium", "formula": "C6H18N3Zr", "spin": "doublet", "⟨S²⟩_in_ωB97M-V": 0.752, "starts_relaxed": {"by the learned potential": 32, "by DFT, until clearly higher": 1}, "in_PBE0-D3(BJ)": {"bonds_to_the_centre": [{"ligand": "NMe2", "count": 3, "distances_Å": {"Zr–N": 2.038}, "bond_order": 1.01, "relaxed_force_constant_N_per_m": 280, "ligand's_intrinsic_charge_e": -0.32}], "angles_degrees": {"N–Zr–N": [120]}, "centre's_charge_e": {"intrinsic": 0.97, "Bader": 1.82}, "centre's_intrinsic_spin_population": 1.06, "dipole_moment_D": 0.15, "highest_filled_level_eV": -3.89, "orbital_gap_eV": 3.01, "zero_point_energy_kJ_per_mol": 639.4, "entropy_at_298_K_J_per_mol_K": 526, "strongest_harmonic_infrared_bands_[cm⁻¹,km/mol]": [[549, 135], [982, 383], [1288, 153], [2968, 727], [3006, 228]], "atoms_Å": "Zr 0.000 0.000 0.000; C 1.768 2.464 -0.883; N 0.737 1.900 -0.054; C 0.171 2.877 0.843; H 2.158 1.722 -1.584; H 1.389 3.305 -1.481; H 2.613 2.841 -0.289; H 0.935 3.313 1.503; H -0.584 2.424 1.495; H -0.311 3.705 0.303; C -2.217 -1.719 1.071; N -1.838 -0.353 0.808; C -2.877 0.574 1.168; H -1.401 -2.409 0.830; H -3.095 -2.025 0.484; H -2.457 -1.877 2.132; H -3.108 0.536 2.243; H -2.591 1.600 0.924; H -3.810 0.362 0.627; C 2.380 -1.300 -1.291; N 0.989 -1.499 -0.965; C 0.509 -2.780 -1.409; H 2.557 -1.315 -2.376; H 3.017 -2.074 -0.840; H 2.740 -0.338 -0.911; H -0.555 -2.899 -1.192; H 0.632 -2.901 -2.495; H 1.046 -3.610 -0.926"}}, {"species": "GeH3", "name": "germyl radical", "formula": "H3Ge", "smiles": "[GeH3]", "spin": "doublet", "⟨S²⟩_in_ωB97M-V": 0.751}], "run_times": ["search over shapes, conformers and spins, with the learned potential OrbMol-v2, 3 runs (4 to 32 atoms): 14 to 538 s each on 4 vCPUs (AMD EPYC).", "PBE0-D3(BJ) relaxations and vibrations, in the DFT code, 2 runs (28 to 32 atoms): 262 to 518 s each on 16 vCPUs (AMD EPYC).", "single points in four functionals, with PBE0's charges and bond orders, in the DFT code, 2 runs (28 to 32 atoms): 195 to 202 s each on 16 vCPUs (AMD EPYC).", "PBE0-D3(BJ) relaxations and vibrations, in the DFT code (4 atoms): 54 s on 4 vCPUs (AMD EPYC).", "single points in four functionals, with PBE0's charges and bond orders, in the DFT code (4 atoms): 15 s on 4 vCPUs (AMD EPYC).", "PBE0 single points without and with spin–orbit coupling, in the DFT code (32 atoms): 34 s on 16 vCPUs (AMD EPYC).", "CCSD(T) in a triple-zeta basis, and MP2 in a quadruple-zeta one, in the DFT code, 2 runs (28 to 32 atoms): 58 to 113 s each on one H200.", "PBE0 single points without and with spin–orbit coupling, in the DFT code (28 atoms): 133 s on 8 vCPUs (AMD EPYC).", "PBE0 single points without and with spin–orbit coupling, in the DFT code (4 atoms): 8 s on 4 vCPUs (AMD EPYC).", "CCSD(T) in a triple-zeta basis, and MP2 in a quadruple-zeta one, in the DFT code (4 atoms): 16 s on 4 vCPUs (AMD EPYC).", "PBE0-D3(BJ) single points of the two unrelaxed fragments, in the DFT code (28 atoms): 42 s on 8 vCPUs (AMD EPYC)."]}